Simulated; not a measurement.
{"material": "ZrZn₂ on GaN(000-1)", "family": "contacts to nitride semiconductors", "design": {"semiconductor": "GaN", "face": "(000-1)", "contact": "ZrZn2"}, "name": "ZrZn₂ on GaN(000-1)", "semiconductor": "GaN", "semiconductor_face": "(000-1)", "contact": "ZrZn2", "contact_structure": "relaxed from COD 1540924", "contact_space_group": "Fd-3m", "spin": "none, so any magnetic order is left out", "terminating_element": null, "segregated_element": null, "method": "Periodic cells of alternating semiconductor and contact, each with two interfaces and its own orientation of the contact, which takes the strain. The learned potential PET-MAD chose each cell's endings and arrangement. Our DFT code then relaxed all but the semiconductor's middle in r²SCAN (PAW, 480 eV). A barrier joins r²SCAN's Fermi level to the bulk's HSE06 band edges through the electrostatic potential in that middle, with spin–orbit coupling in the valence edge. It is the named face's, and the interface energy is the mean of that face's and the opposite one's. The interface energy is against the bulk semiconductor and the strained contact, whose strain energy is the learned potential's, at the chemical potentials given, which are in the middle of any range that is left free, and against the pure element for any added atoms. That with no reservoir has each cell at the potentials that favour it least, of those that the two crystals allow. A relaxation has settled once its forces are under 0.12 eV/Å and the next step promises under 0.03 eV, or once they are under 0.35 eV/Å and two steps have gained under 0.03 eV.", "check_against_measurements": {"summary": "This method failed its comparison with measurements on such contacts. Against published electron barriers of 13 contacts on GaN and AlN, it was 1.16 eV off (root mean square), though studies of n-type and p-type layers differ by more than that among themselves. Within one study, the difference between two contacts was 1.00 eV off, which is worse than the 0.42 eV of predicting none. AlGaN₂, BN, most compounds and interface energies are unchecked. That comparison came before the search was made to favour stoichiometric faces, and a rerun of most of its cases was still worse than predicting none. The calculated gaps of GaN and AlN are 3.15 and 5.61 eV, against a measured 3.43 (Liu et al., MRS Proceedings) and 6.02 (Physical Review B 82, 075208, 2010). So these values are this method's, and aren't known to be a real contact's.", "properties": {}}, "notes": ["on this polar face the barrier is rough, as the potential's slope in the semiconductor's middle is followed in a straight line to the face", "every interface is clean and at 0 K; the search lets the outer 3 to 4 Å of each crystal mix, which for a reactive metal can take up most or all of the contact, as that may be only 11 Å thick", "the search is short and can miss the lowest arrangement, and the barriers have no image lowering or band bending", "the k-mesh is shifted to leave out the zone's centre, so states at a band's very edge aren't sampled; a negative barrier means that the Fermi level lies in the band, and its size is rough", "VASP supplied the band edges' small steps from the k-mesh to the true extrema, and the spin–orbit shift", "in choosing the cells, any more or less N than a stoichiometric face has was priced at whichever end of the semiconductor's range of chemical potentials favours it least", "the search could add or remove outer atoms, so the element that meets the contact needn't be the one that usually ends this face"], "caution": "Some of these results are doubtful; see the notes after them.", "electron_barrier_eV": 0.57, "hole_barrier_eV": 2.58, "hse06_band_gap_eV": 3.15, "interface_energy_J_per_m2": 0.02, "interface_energy_with_no_reservoir_J_per_m2": 0.92, "values_are": "means over the cells", "cells_without_a_result": 0, "barrier_standard_error_eV": 0.19, "barrier_standard_error_is": "from the 0.27 eV by which such a contact's cells usually scatter", "chemical_potentials_against_the_elements_eV": {"Ga": -0.65, "N": -0.65, "Zr": -0.5, "Zn": -0.25}, "cells": [{"contact_face": "(111)", "contact_strains_percent": [6.4, 6.4], "area_angstrom2": 26.4, "formula": "Ga24N27Zn13Zr10", "electron_barrier_eV": 0.76, "hole_barrier_eV": 2.39, "interface_energy_J_per_m2": -0.18, "rough_electron_barrier_at_the_opposite_face_eV": 0.98, "depth_of_the_deepest_atom_whose_bonding_differs_from_the_bulks_angstrom": 5.1, "k_mesh": [6, 6, 1], "largest_force_eV_per_angstrom": 0.058, "relaxation_settled": true, "thickest_mixed_layer_angstrom": 1.6, "contact_atoms": 23, "contact_atoms_over_3.6_angstrom_from_the_semiconductors": 14, "structure_from_the_learned_potential": {"lattice_angstrom": [[4.783, 2.761, 0.0], [-4.783, 2.761, 0.0], [1.174, -0.794, 38.142]], "species": ["Zn", "Zn", "Zn", "Zr", "Zn", "Zr", "N", "N", "Zr", "N", "Zr", "Ga", "N", "Ga", "N", "N", "Ga", "Ga", "Ga", "Ga", "N", "N", "N", "Ga", "Ga", "Ga", "N", "N", "N", "Ga", "Ga", "Ga", "N", "N", "N", "Ga", "Ga", "Ga", "N", "N", "N", "Ga", "Ga", "Ga", "N", "N", "N", "Ga", "Ga", "Ga", "N", "N", "N", "Ga", "Ga", "Ga", "N", "N", "N", "Zr", "Zn", "Zr", "Zn", "Zn", "Zn", "Zr", "Zn", "Zr", "Zn", "Zn", "Zn", "Zr", "Zn", "Zr"], "cartesian_positions_angstrom": [[2.021, 1.75, -15.357], [-0.432, 3.112, -15.28], [-0.411, 0.294, -15.263], [-2.782, 1.727, -13.567], [0.38, 1.697, -13.406], [-1.18, 4.468, -12.506], [-3.079, 3.398, -12.122], [2.604, 3.407, -11.794], [1.038, 2.385, -10.756], [-0.704, 3.584, -10.54], [-2.319, 2.302, -10.494], [1.322, 0.788, -8.248], [1.554, 3.66, -9.161], [-0.274, 3.784, -8.412], [-1.694, 2.741, -7.547], [-0.234, -0.053, -7.466], [2.735, 3.51, -7.637], [-1.597, 2.788, -5.516], [-0.02, -0.023, -5.486], [1.59, 2.752, -5.589], [-3.205, 3.675, -4.895], [3.2, 3.705, -4.856], [0.001, 3.666, -4.883], [-3.188, 3.682, -2.917], [3.188, 3.682, -2.917], [0.0, 3.682, -2.917], [-1.594, 2.761, -2.277], [0.0, 0.0, -2.277], [1.594, 2.761, -2.277], [-1.594, 2.761, -0.32], [0.0, 0.0, -0.32], [1.594, 2.761, -0.32], [-3.188, 3.682, 0.32], [3.188, 3.682, 0.32], [0.0, 3.682, 0.32], [-3.188, 3.682, 2.277], [3.188, 3.682, 2.277], [0.0, 3.682, 2.277], [-1.594, 2.761, 2.917], [0.0, 0.0, 2.917], [1.594, 2.761, 2.917], [-1.594, 2.76, 4.863], [-0.001, 0.007, 4.863], [1.598, 2.764, 4.863], [-3.187, 3.684, 5.512], [3.188, 3.683, 5.523], [-0.0, 3.685, 5.499], [0.001, 3.686, 7.432], [1.594, 0.924, 7.452], [-1.594, 0.925, 7.473], [1.579, 2.768, 8.103], [0.004, 5.511, 8.104], [-1.584, 2.778, 8.104], [1.565, 2.743, 10.036], [0.037, 5.512, 10.038], [-1.597, 2.805, 10.038], [-1.594, 0.925, 10.579], [-3.187, 3.686, 10.659], [0.001, 3.687, 10.815], [3.187, 3.68, 12.635], [1.588, 0.929, 12.694], [0.002, 3.684, 12.966], [0.079, 0.929, 14.854], [-2.445, 2.374, 14.848], [2.343, 2.23, 14.856], [-0.01, 3.687, 16.235], [-1.6, 0.927, 16.777], [-3.19, 3.681, 17.371], [1.586, 3.679, 18.801], [-0.807, 5.064, 18.801], [-0.802, 2.304, 18.815], [-3.211, 3.673, 20.356], [0.012, 3.699, 20.828], [-1.608, 0.917, 21.351]]}, "structure_relaxed_in_r2scan": {"lattice_angstrom": [[4.783, 2.761, 0.0], [-4.783, 2.761, 0.0], [1.191, -0.7, 38.209]], "species": ["Zn", "Zn", "Zn", "Zr", "Zn", "Zr", "N", "N", "Zr", "N", "Zr", "Ga", "N", "Ga", "N", "N", "Ga", "Ga", "Ga", "Ga", "N", "N", "N", "Ga", "Ga", "Ga", "N", "N", "N", "Ga", "Ga", "Ga", "N", "N", "N", "Ga", "Ga", "Ga", "N", "N", "N", "Ga", "Ga", "Ga", "N", "N", "N", "Ga", "Ga", "Ga", "N", "N", "N", "Ga", "Ga", "Ga", "N", "N", "N", "Zr", "Zn", "Zr", "Zn", "Zn", "Zn", "Zr", "Zn", "Zr", "Zn", "Zn", "Zn", "Zr", "Zn", "Zr"], "cartesian_positions_angstrom": [[1.97, 1.63, -15.323], [-0.478, 2.995, -15.313], [-0.445, 0.207, -15.233], [-2.807, 1.673, -13.55], [0.33, 1.66, -13.381], [-1.203, 4.379, -12.521], [-3.222, 3.314, -12.061], [2.629, 3.341, -11.792], [1.03, 2.33, -10.771], [-0.732, 3.498, -10.489], [-2.372, 2.231, -10.506], [1.344, 0.824, -8.21], [1.546, 3.617, -9.127], [-0.311, 3.806, -8.467], [-1.693, 2.755, -7.517], [-0.247, -0.031, -7.479], [2.746, 3.538, -7.634], [-1.589, 2.792, -5.521], [-0.02, -0.023, -5.498], [1.599, 2.753, -5.572], [-3.201, 3.674, -4.888], [3.204, 3.705, -4.848], [0.007, 3.672, -4.875], [-3.188, 3.682, -2.917], [3.188, 3.682, -2.917], [0.0, 3.682, -2.917], [-1.594, 2.761, -2.277], [0.0, 0.0, -2.277], [1.594, 2.761, -2.277], [-1.594, 2.761, -0.32], [0.0, 0.0, -0.32], [1.594, 2.761, -0.32], [-3.188, 3.682, 0.32], [3.188, 3.682, 0.32], [0.0, 3.682, 0.32], [-3.188, 3.682, 2.277], [3.188, 3.682, 2.277], [0.0, 3.682, 2.277], [-1.594, 2.761, 2.917], [0.0, 0.0, 2.917], [1.594, 2.761, 2.917], [-1.595, 2.759, 4.869], [0.0, 0.002, 4.869], [1.598, 2.76, 4.869], [-3.188, 3.681, 5.514], [3.19, 3.682, 5.516], [0.001, 3.681, 5.497], [0.001, 3.682, 7.442], [1.596, 0.92, 7.468], [-1.593, 0.92, 7.473], [1.584, 2.768, 8.099], [0.001, 5.509, 8.1], [-1.581, 2.767, 8.1], [1.571, 2.741, 10.054], [0.031, 5.511, 10.056], [-1.599, 2.792, 10.056], [-1.593, 0.92, 10.621], [-3.187, 3.682, 10.639], [0.002, 3.681, 10.796], [3.185, 3.682, 12.683], [1.592, 0.925, 12.705], [-0.005, 3.685, 12.934], [0.077, 0.927, 14.943], [-2.447, 2.38, 14.931], [2.332, 2.235, 14.93], [-0.009, 3.698, 16.263], [-1.626, 0.927, 16.873], [-3.18, 3.709, 17.455], [1.548, 3.676, 18.884], [-0.808, 5.052, 18.862], [-0.813, 2.3, 18.885], [-3.254, 3.626, 20.382], [-0.037, 3.713, 20.912], [-1.662, 0.864, 21.442]]}}, {"contact_face": "(111)", "contact_strains_percent": [-6.2, -6.2], "area_angstrom2": 61.6, "formula": "Ga56N60Zn36Zr23", "electron_barrier_eV": 0.38, "hole_barrier_eV": 2.77, "interface_energy_J_per_m2": 0.23, "rough_electron_barrier_at_the_opposite_face_eV": 0.7, "depth_of_the_deepest_atom_whose_bonding_differs_from_the_bulks_angstrom": 5.3, "k_mesh": [4, 4, 1], "largest_force_eV_per_angstrom": 0.087, "relaxation_settled": true, "thickest_mixed_layer_angstrom": 2.3, "contact_atoms": 59, "contact_atoms_over_3.6_angstrom_from_the_semiconductors": 33, "structure_from_the_learned_potential": {"lattice_angstrom": [[6.377, 5.523, 0.0], [-7.971, 2.761, 0.0], [-1.829, -1.271, 37.989]], "species": ["Zn", "Zn", "Zn", "Zn", "Zn", "Zn", "Zn", "Zn", "Zn", "Zr", "Zn", "Zn", "Zr", "Zr", "Zn", "Zr", "Zr", "N", "N", "N", "N", "N", "Ga", "Zr", "Zr", "Zr", "N", "Ga", "N", "N", "N", "Ga", "N", "N", "Ga", "Ga", "Ga", "Ga", "Ga", "Ga", "Ga", "Ga", "Ga", "Ga", "Ga", "N", "N", "N", "N", "N", "N", "N", "Ga", "Ga", "Ga", "Ga", "Ga", "Ga", "Ga", "N", "N", "N", "N", "N", "N", "N", "Ga", "Ga", "Ga", "Ga", "Ga", "Ga", "Ga", "N", "N", "N", "N", "N", "N", "N", "Ga", "Ga", "Ga", "Ga", "Ga", "Ga", "Ga", "N", "N", "N", "N", "N", "N", "N", "Ga", "Ga", "Ga", "Ga", "Ga", "Ga", "Ga", "N", "N", "N", "N", "N", "N", "N", "Ga", "Ga", "Ga", "Ga", "Ga", "Ga", "Ga", "N", "N", "N", "N", "N", "N", "N", "Ga", "Ga", "Ga", "Ga", "Ga", "Ga", "Zr", "N", "N", "N", "N", "N", "N", "N", "Zr", "Zr", "Ga", "Zn", "Zn", "Zn", "Zn", "Zn", "Zn", "Zn", "Zn", "Zn", "Zr", "Zr", "Zr", "Zn", "Zn", "Zn", "Zr", "Zr", "Zr", "Zn", "Zn", "Zn", "Zn", "Zn", "Zn", "Zn", "Zn", "Zn", "Zr", "Zr", "Zr", "Zn", "Zn", "Zn", "Zr", "Zr", "Zr"], "cartesian_positions_angstrom": [[-8.817, 4.024, -15.246], [-0.051, 3.553, -15.183], [0.736, 5.857, -15.167], [-1.661, 5.378, -15.028], [-6.39, 4.519, -15.018], [-4.841, 2.602, -14.934], [-4.006, 4.926, -14.9], [3.167, 6.343, -15.056], [-3.204, 7.264, -14.942], [-2.103, 2.69, -13.054], [-0.326, 4.782, -12.99], [-4.972, 3.775, -12.816], [-1.263, 8.274, -12.929], [-6.501, 5.817, -11.483], [-5.649, 6.954, -13.95], [-2.932, 5.597, -12.015], [1.424, 6.583, -12.147], [-8.135, 4.517, -11.926], [-0.899, 6.466, -11.901], [-2.967, 1.548, -11.437], [-4.741, 4.917, -11.014], [-2.08, 3.948, -10.898], [-4.091, 8.04, -12.104], [-1.214, 2.132, -10.195], [-4.095, 3.16, -10.201], [-0.472, 5.361, -9.999], [1.083, 6.827, -9.986], [-2.284, 7.088, -8.774], [0.461, 3.417, -9.729], [0.245, 5.345, -7.552], [6.182, 5.635, -7.424], [1.613, 6.556, -8.124], [-1.546, 2.822, -7.456], [-4.816, 2.941, -7.546], [0.349, 3.439, -7.783], [-2.111, 0.9, -7.813], [-6.512, 3.851, -7.634], [-2.999, 4.243, -7.757], [-4.753, 2.759, -5.492], [-3.18, 5.508, -5.598], [-1.584, 2.76, -5.456], [-0.001, 5.543, -5.603], [-0.058, -0.044, -5.468], [1.59, 2.77, -5.458], [3.193, 5.563, -5.592], [-6.387, 3.662, -4.912], [3.191, 3.696, -4.941], [-3.188, 3.668, -4.853], [-1.595, 6.414, -4.905], [-1.591, 0.926, -4.832], [0.004, 3.707, -4.875], [1.586, 6.443, -4.904], [-6.377, 3.682, -2.917], [3.188, 3.682, -2.917], [-3.188, 3.682, -2.917], [-1.594, 6.443, -2.917], [-1.594, 0.92, -2.917], [0.0, 3.682, -2.917], [1.594, 6.443, -2.917], [-4.783, 2.761, -2.277], [-3.188, 5.522, -2.277], [-1.594, 2.761, -2.277], [0.0, 5.522, -2.277], [0.0, 0.0, -2.277], [1.594, 2.761, -2.277], [3.188, 5.522, -2.277], [-4.783, 2.761, -0.32], [-3.188, 5.522, -0.32], [-1.594, 2.761, -0.32], [0.0, 5.522, -0.32], [0.0, 0.0, -0.32], [1.594, 2.761, -0.32], [3.188, 5.522, -0.32], [-6.377, 3.682, 0.32], [3.188, 3.682, 0.32], [-3.188, 3.682, 0.32], [-1.594, 6.443, 0.32], [-1.594, 0.92, 0.32], [0.0, 3.682, 0.32], [1.594, 6.443, 0.32], [-6.377, 3.682, 2.277], [3.188, 3.682, 2.277], [-3.188, 3.682, 2.277], [-1.594, 6.443, 2.277], [-1.594, 0.92, 2.277], [0.0, 3.682, 2.277], [1.594, 6.443, 2.277], [-4.783, 2.761, 2.917], [-3.188, 5.522, 2.917], [-1.594, 2.761, 2.917], [0.0, 5.522, 2.917], [0.0, 0.0, 2.917], [1.594, 2.761, 2.917], [3.188, 5.522, 2.917], [-4.78, 2.77, 4.858], [-3.192, 5.525, 4.857], [-1.61, 2.751, 4.86], [0.0, 5.528, 4.86], [-0.003, 0.021, 4.856], [1.603, 2.759, 4.857], [3.206, 5.52, 4.854], [-6.377, 3.68, 5.53], [3.19, 3.687, 5.533], [-3.189, 3.688, 5.54], [-1.606, 6.466, 5.485], [-1.595, 0.92, 5.57], [-0.01, 3.664, 5.472], [1.618, 6.447, 5.483], [-0.021, 3.637, 7.381], [1.666, 6.454, 7.397], [-1.627, 6.5, 7.4], [3.189, 3.698, 7.47], [-6.39, 3.67, 7.47], [-3.194, 3.698, 7.477], [-1.594, 0.905, 7.529], [0.005, 5.527, 7.846], [1.576, 2.77, 8.083], [-4.785, 2.749, 8.112], [-3.173, 5.544, 8.12], [0.005, 0.006, 8.213], [-1.599, 2.771, 8.204], [3.188, 5.515, 8.211], [0.027, 5.558, 9.667], [1.553, 2.817, 9.989], [-4.85, 2.674, 10.036], [-3.108, 5.612, 10.052], [-1.527, 8.246, 10.224], [3.129, 5.438, 10.223], [-1.633, 2.797, 10.343], [1.487, 6.382, 10.702], [-1.442, 6.364, 10.705], [0.084, 3.872, 10.718], [-6.337, 3.758, 10.774], [3.192, 3.577, 10.779], [-3.381, 3.772, 10.816], [-1.6, 0.764, 10.931], [-4.873, 4.636, 12.132], [0.037, 5.569, 12.206], [-1.6, 0.829, 12.911], [-0.82, 3.222, 14.054], [-2.407, 5.041, 14.052], [-3.209, 2.761, 14.086], [-5.59, 2.289, 14.109], [1.577, 3.667, 14.111], [3.958, 4.102, 14.14], [-1.581, 7.337, 14.142], [2.367, 5.951, 14.155], [0.799, 1.36, 14.144], [-4.79, 4.582, 15.57], [-0.021, 5.498, 15.579], [-1.606, 0.903, 15.667], [-4.275, 1.826, 16.307], [-2.665, 6.413, 16.306], [0.514, 2.752, 16.295], [2.64, 4.576, 16.936], [-2.146, 3.671, 16.935], [-6.91, 2.745, 16.94], [-4.531, 3.203, 18.539], [5.042, 5.044, 18.502], [0.249, 4.124, 18.506], [-2.937, 1.363, 18.498], [-1.342, 5.971, 18.535], [1.851, 2.278, 18.519], [1.049, 6.427, 18.529], [-3.728, 5.505, 18.536], [-0.542, 1.824, 18.502], [2.655, 4.583, 20.14], [-2.147, 3.672, 20.16], [-6.92, 2.74, 20.203], [-4.784, 4.589, 20.78], [-1.592, 0.901, 20.677], [-0.018, 5.514, 20.729], [-4.287, 1.816, 21.321], [-2.675, 6.438, 21.423], [0.56, 2.756, 21.218]]}, "structure_relaxed_in_r2scan": {"lattice_angstrom": [[6.377, 5.523, 0.0], [-7.971, 2.761, 0.0], [-1.829, -1.261, 38.108]], "species": ["Zn", "Zn", "Zn", "Zn", "Zn", "Zn", "Zn", "Zn", "Zn", "Zr", "Zn", "Zn", "Zr", "Zr", "Zn", "Zr", "Zr", "N", "N", "N", "N", "N", "Ga", "Zr", "Zr", "Zr", "N", "Ga", "N", "N", "N", "Ga", "N", "N", "Ga", "Ga", "Ga", "Ga", "Ga", "Ga", "Ga", "Ga", "Ga", "Ga", "Ga", "N", "N", "N", "N", "N", "N", "N", "Ga", "Ga", "Ga", "Ga", "Ga", "Ga", "Ga", "N", "N", "N", "N", "N", "N", "N", "Ga", "Ga", "Ga", "Ga", "Ga", "Ga", "Ga", "N", "N", "N", "N", "N", "N", "N", "Ga", "Ga", "Ga", "Ga", "Ga", "Ga", "Ga", "N", "N", "N", "N", "N", "N", "N", "Ga", "Ga", "Ga", "Ga", "Ga", "Ga", "Ga", "N", "N", "N", "N", "N", "N", "N", "Ga", "Ga", "Ga", "Ga", "Ga", "Ga", "Ga", "N", "N", "N", "N", "N", "N", "N", "Ga", "Ga", "Ga", "Ga", "Ga", "Ga", "Zr", "N", "N", "N", "N", "N", "N", "N", "Zr", "Zr", "Ga", "Zn", "Zn", "Zn", "Zn", "Zn", "Zn", "Zn", "Zn", "Zn", "Zr", "Zr", "Zr", "Zn", "Zn", "Zn", "Zr", "Zr", "Zr", "Zn", "Zn", "Zn", "Zn", "Zn", "Zn", "Zn", "Zn", "Zn", "Zr", "Zr", "Zr", "Zn", "Zn", "Zn", "Zr", "Zr", "Zr"], "cartesian_positions_angstrom": [[-8.83, 4.003, -15.311], [-0.04, 3.514, -15.193], [0.726, 5.819, -15.198], [-1.67, 5.349, -15.07], [-6.394, 4.476, -15.068], [-4.817, 2.565, -15.016], [-4.002, 4.882, -14.894], [3.164, 6.287, -15.097], [-3.222, 7.213, -15.086], [-2.172, 2.698, -13.12], [-0.39, 4.818, -13.024], [-5.048, 3.721, -12.856], [-1.326, 8.242, -13.02], [-6.596, 5.803, -11.535], [-5.654, 6.86, -14.039], [-3.039, 5.566, -12.097], [1.372, 6.572, -12.094], [-8.148, 4.47, -11.986], [-1.008, 6.446, -11.927], [-3.025, 1.462, -11.485], [-4.798, 4.957, -11.004], [-2.144, 3.883, -11.048], [-4.089, 8.065, -12.372], [-1.3, 2.051, -10.298], [-4.108, 3.209, -10.211], [-0.564, 5.34, -10.065], [0.991, 6.84, -10.018], [-2.358, 7.236, -8.867], [0.358, 3.375, -9.759], [0.245, 5.339, -7.537], [6.212, 5.634, -7.426], [1.54, 6.586, -8.192], [-1.582, 2.826, -7.391], [-4.844, 2.951, -7.53], [0.255, 3.442, -7.832], [-2.165, 0.93, -7.832], [-6.517, 3.89, -7.554], [-2.987, 4.245, -7.852], [-4.744, 2.763, -5.51], [-3.178, 5.488, -5.661], [-1.589, 2.76, -5.453], [0.005, 5.544, -5.607], [-0.066, -0.051, -5.481], [1.597, 2.792, -5.43], [3.209, 5.573, -5.616], [-6.385, 3.671, -4.901], [3.205, 3.701, -4.931], [-3.188, 3.666, -4.83], [-1.597, 6.409, -4.89], [-1.58, 0.929, -4.811], [0.008, 3.712, -4.86], [1.589, 6.451, -4.89], [-6.377, 3.682, -2.917], [3.188, 3.682, -2.917], [-3.188, 3.682, -2.917], [-1.594, 6.443, -2.917], [-1.594, 0.92, -2.917], [0.0, 3.682, -2.917], [1.594, 6.443, -2.917], [-4.783, 2.761, -2.277], [-3.188, 5.522, -2.277], [-1.594, 2.761, -2.277], [0.0, 5.522, -2.277], [0.0, 0.0, -2.277], [1.594, 2.761, -2.277], [3.188, 5.522, -2.277], [-4.783, 2.761, -0.32], [-3.188, 5.522, -0.32], [-1.594, 2.761, -0.32], [0.0, 5.522, -0.32], [0.0, 0.0, -0.32], [1.594, 2.761, -0.32], [3.188, 5.522, -0.32], [-6.377, 3.682, 0.32], [3.188, 3.682, 0.32], [-3.188, 3.682, 0.32], [-1.594, 6.443, 0.32], [-1.594, 0.92, 0.32], [0.0, 3.682, 0.32], [1.594, 6.443, 0.32], [-6.377, 3.682, 2.277], [3.188, 3.682, 2.277], [-3.188, 3.682, 2.277], [-1.594, 6.443, 2.277], [-1.594, 0.92, 2.277], [0.0, 3.682, 2.277], [1.594, 6.443, 2.277], [-4.783, 2.761, 2.917], [-3.188, 5.522, 2.917], [-1.594, 2.761, 2.917], [0.0, 5.522, 2.917], [0.0, 0.0, 2.917], [1.594, 2.761, 2.917], [3.188, 5.522, 2.917], [-4.777, 2.77, 4.87], [-3.193, 5.52, 4.868], [-1.608, 2.749, 4.868], [-0.0, 5.524, 4.873], [-0.009, 0.019, 4.866], [1.596, 2.758, 4.869], [3.209, 5.522, 4.866], [-6.378, 3.678, 5.514], [3.188, 3.686, 5.513], [-3.184, 3.684, 5.535], [-1.606, 6.463, 5.473], [-1.594, 0.925, 5.567], [-0.014, 3.665, 5.476], [1.617, 6.446, 5.471], [-0.044, 3.631, 7.412], [1.66, 6.445, 7.404], [-1.627, 6.497, 7.407], [3.192, 3.698, 7.468], [-6.391, 3.669, 7.47], [-3.173, 3.681, 7.504], [-1.595, 0.928, 7.563], [0.001, 5.526, 7.837], [1.58, 2.769, 8.048], [-4.787, 2.748, 8.082], [-3.176, 5.54, 8.094], [0.006, 0.004, 8.19], [-1.599, 2.77, 8.25], [3.187, 5.512, 8.187], [0.027, 5.565, 9.673], [1.552, 2.817, 9.969], [-4.858, 2.684, 10.024], [-3.115, 5.618, 10.044], [-1.531, 8.236, 10.229], [3.123, 5.443, 10.223], [-1.635, 2.832, 10.555], [1.489, 6.391, 10.664], [-1.436, 6.357, 10.672], [0.103, 3.89, 10.647], [-6.349, 3.766, 10.735], [3.187, 3.58, 10.743], [-3.42, 3.793, 10.774], [-1.602, 0.758, 10.9], [-4.9, 4.651, 12.156], [0.074, 5.575, 12.283], [-1.597, 0.797, 12.898], [-0.8, 3.204, 13.805], [-2.39, 5.005, 14.017], [-3.2, 2.743, 13.961], [-5.59, 2.264, 14.074], [1.585, 3.652, 14.085], [3.96, 4.081, 14.057], [-1.572, 7.302, 14.057], [2.375, 5.934, 14.151], [0.803, 1.329, 14.116], [-4.769, 4.562, 15.571], [-0.032, 5.449, 15.649], [-1.591, 0.901, 15.699], [-4.273, 1.802, 16.279], [-2.663, 6.404, 16.257], [0.519, 2.729, 16.25], [2.645, 4.572, 16.902], [-2.17, 3.65, 16.916], [-6.895, 2.729, 16.922], [-4.529, 3.18, 18.564], [5.048, 5.029, 18.482], [0.254, 4.104, 18.508], [-2.929, 1.349, 18.508], [-1.342, 5.948, 18.534], [1.859, 2.258, 18.517], [1.052, 6.405, 18.539], [-3.727, 5.489, 18.525], [-0.537, 1.807, 18.504], [2.702, 4.584, 20.157], [-2.132, 3.632, 20.185], [-6.957, 2.701, 20.205], [-4.78, 4.553, 20.8], [-1.584, 0.892, 20.726], [-0.004, 5.481, 20.776], [-4.302, 1.81, 21.358], [-2.668, 6.41, 21.478], [0.585, 2.732, 21.201]]}}], "notes_on_the_results": {"notes": ["in cell 2 one or more of the contact's atoms have at least four N neighbours, as in their nitride, which the mixed layer's thickness can miss; the barrier is that of this reacted interface", "in cell 1 the two interfaces together hold much more N than the semiconductor's formula gives, as the search could add and remove atoms; a real contact with less N to draw on could have another barrier", "in all of its cells the two crystals have mixed, so the interface isn't abrupt: the barrier there is that of the mixed layer found, and not of the contact's own crystal and face, and the interface energy includes the heat of that reaction, as far as this thin cell and short search let it go", "the search could add or remove atoms at the chemical potentials given, as if from a reservoir, and the interface energy includes what that gained; had the two crystals been their only source, with pure elements left over, the same cells would give 0.92 J/m², or less if those elements reacted in turn"]}, "run_times": ["structure search with the learned potential PET-MAD, 2 runs (74 to 175 atoms): 441 to 976 s each on 16 vCPUs (AMD EPYC).", "r²SCAN relaxation in our DFT code, 2 runs (74 to 175 atoms): 215 to 1,242 s each on 16 vCPUs (AMD EPYC, Intel Xeon).", "r²SCAN single point in our DFT code (74 atoms): 247 s on 16 vCPUs (AMD EPYC).", "r²SCAN single point in our DFT code (175 atoms): 809 s on 16 vCPUs (AMD EPYC)."]}